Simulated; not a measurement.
{"formula": "BaCaZn2", "space_group": "P4/mmm", "property": "optical response and colour of a metal", "method": {"name": "r²SCAN", "program": "dft", "known_error": "In our tests on 21 metals, its reflectance near 633 nm missed the measured one by 4 percentage points in the median, but by 19 to 28 in copper, TiN and AuAl₂, and in an earlier test by 38 in VN."}, "notes": ["The spectrum is that of independent particles, without local fields or spin–orbit coupling. The free electrons' damping isn't calculated, but taken as 0.1 eV. The transitions between bands are smeared by 0.1 eV, and their lifetimes, which would smooth peaks and dips, are left out.", "A reflectance is a flat surface's at normal incidence, and the colour is that of its mirror reflection in daylight. They and ε are means over polarisations. The film is free-standing and has that mean ε, and the sunlight is AM1.5G. The sphere is far smaller than the wavelength, and a value for a range is a mean over photon energy.", "The lowest plasmon is taken as the first energy at which ε₁ rises through zero with an ε₂ under 2, or under 5 if that zero is sharp. The strongest peak of energy loss can lie far higher. Over 8 eV ε₁ often grazes zero, so the plasmon can be many eV wide, and another zero could have counted. Its energy hasn't been tested against measurement."], "structure": {"cell": {"a": 3.9, "c": 7.587}, "sites": [["Ba", "1a", 0, 0, 0], ["Ca", "1b", 0, 0, 0.5], ["Zn", "2h", 0.5, 0.5, 0.3021]], "relaxed_in": "r²SCAN", "starting_structure": "a calculated one from the Alexandria database"}, "values": {"unscreened_plasma_energy_of_free_electrons_eV": 4.53, "least_unscreened_plasma_energy_over_polarisations_eV": 4.16, "polarisation_of_plasmon_and_onset": "across c", "lowest_plasmon_eV": 9.0, "interband_onset_eV": null, "reflectance_percent": {"450 nm": 47, "550 nm": 62, "633 nm": 61, "650 nm": 61}, "permittivity_at_633_nm": {"ε1": -6.9, "ε2": 11}, "interband_ε2": {"0.5 eV": 73, "0.75 eV": 63, "1 eV": 21, "1.25 eV": 13, "1.5 eV": 9.7, "2 eV": 10, "3 eV": 5.5, "5 eV": 2.6}, "plasmonic_quality_−ε1/ε2_at_633_nm": 0.63, "colour_CIELAB": {"L*": 82, "a*": -3, "b*": 13, "C*": 13}, "sunlight_absorbed_by_an_opaque_piece_percent": 34, "daylight_through_a_10_nm_film_percent": 43, "width_of_hyperbolic_range_eV": 0.0, "absorption_of_a_small_sphere_in_water_um2_per_um3": {"400 to 700 nm": 35, "700 to 1350 nm": 6.9}, "mean_interband_ε2_from_800_to_2500_nm": 34}, "ground_state": {"method": "r²SCAN", "program": "dft", "energy_above_hull_meV_per_atom": 59, "magnetic_order": "none"}, "notes_on_the_results": {"notes": ["The free electrons' plasma energy is 4.53 eV (4.7 across c and 4.2 along c). The plasmon is given for light polarised across c, where the crystal conducts best. With the transitions between bands, the lowest plasmon lies at 9.00 eV, where that polarisation's ε₁ rises through zero and ε₂, with the free electrons' part, is 0.63.", "Up to 8 eV, the mean ε₂ of the transitions between bands has local peaks of 76 at 0.6 eV, 7.4 at 3.6 eV and 1.9 at 7.3 eV. For light polarised across c, the ε₂ of the transitions between bands is already over 1 at 0.3 eV, the lowest energy that is looked at, so no onset is given. A clear window, in which it stays under 1 just above the plasmon, is looked for only where the plasmon lies under 5 eV.", "At 633 nm, by axis, ε is −5.9 + 12i across c and −8.9 + 8.0i along c. Depending on the polarisation, it reflects 58% across c and 68% along c, a contrast of 10 points.", "The absorption of a small sphere of it in water has no strong, clear peak between 0.5 and 5 eV, but rises to 176 μm² per μm³ by 5 eV. The sphere's plasmon needs ε₁ near −3.5 and a small ε₂.", "From 2.77 eV to 3.47 eV, ε₁ is negative for one polarisation and positive for another. But to count as hyperbolic it has to be larger in size than ε₂ in both, and no such range is 0.05 eV wide. Within that stretch it comes nearest at 3.08 eV, where ε is −3.3 + 4.7i across c and 2.5 + 7.3i along c.", "The remaining notes are on the crystal's structure and ground state.", "The crystal's relaxation began in space group Pmmm with 4 atoms in the primitive cell, and ended within 0.03 Å of the higher symmetry of space group P4/mmm."]}, "run_times": {"this_property": ["r²SCAN single point with independent-particle optics (4 atoms, 540 k-points, 42 empty bands, k·p interpolation between the k-points): 4.3 min on 4 vCPUs (AMD EPYC)."]}}